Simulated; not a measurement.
{"formula": "CdS", "space_group": "P6_3mc", "property": "an insulator's quasiparticle gap, as photoemission measures it", "method": {"name": "G₀W₀, starting from the crystal as relaxed in r²SCAN+rVV10", "program": "dft", "settings": {"start": "r²SCAN"}, "as_run": ["G₀W₀ from r²SCAN, by the DFT code, on the structure that r²SCAN+rVV10 relaxed in the DFT code, with the screening's full dependence on frequency and without spin–orbit coupling or phonons."], "by_quantity": ["band gap, least direct gap: G₀W₀ from r²SCAN"], "in_general": "One step of many-body perturbation theory corrects a starting functional's band edges for screened exchange and correlation. Excitons, phonons and spin–orbit coupling, which usually lower absorption edges, are left out. Started from r²SCAN it averaged 0.1 eV above 24 simple solids' measured gaps, and started from HSE06 0.3, scattering by 0.2. From r²SCAN, shallow filled d levels left gaps too narrow, by 1.4 eV in CuCl and 0.5 in ZnO, probably partly because our basis is incomplete. The DFT code calculates the quasiparticle levels. Our own scripts extrapolate them in plane waves and k-points, interpolate the corrections onto the crystal's denser bands, and for heavy atoms may estimate spin–orbit coupling from its effect in r²SCAN."}, "notes": ["G₀W₀ from r²SCAN, by the DFT code, on the structure that r²SCAN+rVV10 relaxed in the DFT code, with the screening's full dependence on frequency and without spin–orbit coupling or phonons."], "values": {"band_gap_by_G₀W₀_from_r²SCAN_in_eV": 2.48, "least_direct_gap_by_G₀W₀_from_r²SCAN_in_eV": 2.48, "excess_of_the_least_direct_gap_over_the_band_gap_by_G₀W₀_from_r²SCAN_in_eV": 0}, "structure": {"cell": {"a": 4.146, "c": 6.731}, "sites": [["Cd", "2b", "1/3", "2/3", 0], ["S", "2b", "1/3", "2/3", 0.3773]], "relaxed_in": "r²SCAN+rVV10", "starting_structure": "a measured one from the Crystallography Open Database"}, "notes_on_the_results": {"notes": ["Band gap by G₀W₀: 2.48 eV, direct, at Γ.", "In r²SCAN without rVV10, G₀W₀'s two edge states lie 1.67 eV apart. With bare exact exchange in place of r²SCAN's exchange and correlation they would lie 7.9 eV apart, so screening takes back 5.4 eV. The quasiparticles' weights Z are 0.77 at the top and 0.81 at the bottom.", "Convergence: 144 k-points, with the screening and the empty bands cut off at 100 eV, give an unconverged 2.27 eV. Extrapolating the mesh, from 64 and 144 points, changes that by +0.03 eV. Extrapolating the basis, by runs with harder PAW files and cutoffs of up to 400 eV on a coarser mesh, and by a remainder that is fitted to higher cutoffs in small cells, changes it by +0.19 eV. The numerical error is about ±0.06 eV, mostly from the basis.", "Spin–orbit coupling changes r²SCAN's gap by under 0.02 eV."], "on_the_method": {"caveats": ["The numerical error is about ±0.06 eV, mostly from the basis."], "uncertainty_of_the_calculation": {"band gap": "0.06 eV"}}}, "run_times": {"this_calculation": ["G₀W₀@r²SCAN quasiparticle energies with their ground state, 6 runs (4 atoms): from 7 s (2×2×2 k-mesh, 253 bands, 100 eV screening cutoff) to 10 min (2×2×2 k-mesh, 1,846 bands, 400 eV screening cutoff) on 4 vCPUs (Intel Xeon), summing to 17 min.", "r²SCAN+rVV10 single point with band energies (4 atoms, 144 k-points, bands at 23 k-points): 4 s on 4 vCPUs (Intel Xeon).", "r²SCAN single point, 2 runs (4 atoms): 2 s (144 k-points) and 5 s (486 k-points) on 4 vCPUs (Intel Xeon).", "r²SCAN single point with band energies, 2 runs (4 atoms, 144 k-points): 3 s (bands at 3 k-points) and 7 s (bands at 64 k-points) on 4 vCPUs (Intel Xeon).", "r²SCAN+SOC single point with band energies (4 atoms, 144 k-points, with a search for the band edges over many further k-points): 9 s on 16 vCPUs (Intel Xeon).", "Together these used 72 vCPU-minutes."]}}